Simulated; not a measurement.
{"formula": "NdGaO3", "space_group": "Pnma", "property": "the optical frequencies, with the atoms that move in each", "method": {"name": "lattice dynamics at Γ, starting from the crystal as relaxed in B3LYP", "program": "our DFT code", "run_in": "B3LYP", "as_run": ["Our DFT code calculated the vibrations at Γ by perturbation theory in B3LYP, for the relaxed crystal. The force constants come from a coarser k-mesh than usual, and are corrected by the change that r²SCAN shows between the two."], "in_general": "The harmonic frequencies at the zone centre of the primitive cell are calculated in the ground state's own method and magnetic order, for a metal or an insulator. They leave out the longitudinal shift, anharmonicity and the rest of the zone, so they can't show that a crystal is stable. Against 15 or more crystals' measurements, r²SCAN's and HSE06's highest frequency was typically 2 or 3% off, more if soft. Our DFT code gives the force constants, or VASP the forces on displaced atoms, from which our own scripts take them. The scripts impose the crystal's symmetry and the acoustic sum rule, and find the modes.", "caveats": ["Our PAW files hold the 4f electrons of Nd in the core, as those of a trivalent ion, so its 4f moments and levels are left out unless a method treats that shell by name."]}, "notes": ["Our DFT code calculated the vibrations at Γ by perturbation theory in B3LYP, for the relaxed crystal. The force constants come from a coarser k-mesh than usual, and are corrected by the change that r²SCAN shows between the two."], "values": {"lowest_optical_vibration_at_Γ_in_cm⁻¹": 91, "highest_vibration_at_Γ_without_the_longitudinal_shift_in_cm⁻¹": 661}, "structure": {"cell": {"a": 5.608, "b": 7.786, "c": 5.466}, "sites": [["Nd", "4c", 0.051, 0.25, 0.4878], ["Ga", "4a", 0, 0, 0], ["O", "4c", 0.4776, 0.25, 0.5847], ["O", "8d", 0.2076, 0.5452, 0.7086]], "relaxed_in": "B3LYP", "starting_structure": "a measured one from the Crystallography Open Database"}, "notes_on_the_results": {"notes": ["Optical vibrations at Γ in cm⁻¹, each with the element that has the largest share of its kinetic energy: 91 (87% Nd), 104 (94% Nd), 111 (74% Nd), 112 (98% Nd), 115 (73% Nd), 143 (98% Nd), 147 (89% Nd), 159 (81% Ga), 159 (99% Nd), 164 (76% Ga), 168 (91% Nd), 173 (37% Ga), 173 (42% Nd), 179 (51% Ga), 186 (97% Ga), 217 (98% O), 226 (67% Ga), 236 (86% O), 236 (69% Ga), 249 (53% O), 253 (65% Ga), 253 (99% O), 270 (53% O), 274 (55% O), 280 (50% Ga), 281 (76% Ga), 288 (64% Ga), 295 (100% O), 301 (76% Ga), 320 (99% O), 323 (79% O), 323 (98% O), 326 (87% O), 340 (98% O), 346 (91% O), 348 (100% O), 350 (94% O), 357 (98% O), 362 (99% O), 368 (99% O), 375 (88% O), 427 (89% O), 461 (99% O), 462 (100% O), 469 (96% O), 473 (100% O), 499 (98% O), 510 (99% O), 524 (100% O), 524 (96% O), 533 (99% O), 542 (91% O), 546 (99% O), 564 (99% O), 598 (97% O), 634 (100% O), 661 (100% O). In a polar crystal these are the transverse frequencies.", "Each element's frequency in cm⁻¹, if one of its atoms moved in every primitive cell, all in step, with the other atoms held, as a root mean square over sites and directions: Nd 151, Ga 239 and O 417. The root mean square of all the frequencies at Γ, with the three acoustic ones as zero, is 347 cm⁻¹."]}, "run_times": {"this_calculation": ["Our DFT code, B3LYP DFPT Γ-point phonons with their ground state (20 atoms, 3×3×3 k-mesh): 16 min on 16 vCPUs (AMD EPYC).", "Our DFT code, r²SCAN DFPT Γ-point phonons with their ground state, 2 runs (20 atoms): 83 s (3×3×3 k-mesh) and 2.0 min (36 k-points) on 16 vCPUs (AMD EPYC).", "Together these used 5.1 vCPU-hours."]}}